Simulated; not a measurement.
{"material": "amorphous Ti₆₁Si₃₉ oxide", "nominal_atomic_percent": {"O": 66.67, "Si": 13.0, "Ti": 20.33}, "how_its_cells_were_made": "The learned potential PET-MAD-S 1.6 cooled 6 melts of about 100 atoms (starting temperature 3600 to 4100 K) at 80 to 90 K/ps, with its pressure corrected to DFT's, to 45% of their starting temperature, and then to 300 K in a few ps. VASP, in r²SCAN+rVV10 without spin, then relaxed each glass's atoms and volume at 0 K. Springs kept the hot anions from pairing. So fast a quench leaves more disorder than a real glass has, and the composition may really crystallise or unmix.", "cell": "Number 1 of 6. One cell's values scatter about the glass's.", "atoms_in_the_cell": {"O": 66, "Si": 13, "Ti": 20}, "structure": {"method": "A learned potential's quench, last relaxed in r²SCAN+rVV10 by our DFT code.", "cubic_cell_side_angstrom": 10.828, "positions_angstrom": {"O": [[8.99, 4.85, 2.84], [6.65, 2.81, 10.1], [4.66, 1.8, 1.59], [7.8, 0.38, 5.71], [0.1, 2.72, 3.37], [1.12, 9.05, 3.83], [10.83, 3.71, 5.97], [7.29, 0.9, 2.12], [4.08, 3.63, 10.38], [0.18, 1.16, 1.27], [3.92, 8.67, 3.17], [9.1, 8.2, 5.61], [2.1, 3.7, 7.64], [3.18, 6.03, 10.09], [9.48, 2.01, 9.82], [5.31, 9.88, 1.34], [0.17, 10.25, 5.94], [4.52, 9.68, 8.61], [6.16, 8.18, 10.16], [4.68, 7.16, 8.19], [3.75, 5.42, 6.49], [1.69, 1.96, 5.32], [4.16, 5.51, 3.39], [1.95, 7.25, 7.65], [2.87, 10.51, 5.2], [7.97, 3.74, 8.0], [9.36, 7.93, 3.28], [7.07, 9.38, 3.76], [1.33, 8.22, 10.2], [9.51, 10.69, 3.62], [10.14, 6.58, 1.15], [6.71, 6.39, 3.44], [8.25, 8.55, 1.02], [3.85, 8.14, 6.13], [5.26, 3.65, 7.95], [6.68, 1.2, 8.0], [2.34, 0.87, 10.21], [5.32, 10.38, 6.23], [10.52, 4.2, 8.62], [0.42, 1.73, 7.83], [7.67, 2.48, 4.03], [4.4, 2.77, 5.39], [3.7, 8.0, 0.63], [2.0, 6.08, 2.04], [10.77, 9.16, 1.37], [9.16, 0.28, 7.87], [6.64, 7.75, 6.03], [6.18, 4.05, 2.71], [2.57, 10.21, 1.46], [0.06, 10.53, 9.69], [8.55, 4.78, 0.12], [3.44, 1.33, 7.25], [6.04, 5.34, 9.5], [1.93, 10.11, 7.91], [4.76, 1.17, 9.81], [10.05, 8.25, 8.16], [5.43, 6.08, 1.09], [2.24, 6.86, 4.58], [7.28, 9.45, 7.75], [7.22, 4.84, 5.64], [1.93, 4.35, 4.17], [2.15, 2.79, 1.52], [7.23, 0.12, 10.29], [10.71, 3.92, 1.06], [5.51, 0.87, 4.0], [7.97, 6.39, 7.93]], "Si": [[0.54, 3.4, 7.5], [3.45, 6.88, 7.13], [9.58, 5.05, 1.35], [2.56, 5.69, 3.51], [0.91, 3.22, 4.69], [7.69, 0.17, 7.28], [10.21, 0.91, 8.88], [3.86, 9.27, 1.66], [9.63, 8.06, 1.68], [0.57, 2.64, 1.82], [6.36, 1.27, 9.59], [5.55, 5.6, 2.6], [5.45, 3.84, 9.58]], "Ti": [[7.65, 4.23, 3.94], [10.3, 9.29, 4.44], [7.78, 0.31, 3.88], [3.41, 2.12, 0.36], [5.4, 8.85, 7.18], [5.01, 6.78, 10.24], [2.76, 8.61, 4.52], [8.46, 8.0, 7.32], [8.99, 3.73, 9.51], [2.22, 6.9, 0.38], [3.75, 3.6, 6.82], [6.81, 9.46, 0.42], [6.04, 2.03, 2.69], [1.53, 0.43, 6.37], [7.52, 7.83, 4.41], [0.91, 10.5, 0.58], [3.43, 0.25, 8.75], [4.35, 0.85, 5.43], [0.97, 8.58, 8.49], [6.92, 5.01, 7.4]]}}, "density": {"method": "The volume that VASP's r²SCAN+rVV10 gave after the learned potential's quench.", "known_error": "It was 4% from the measured density (root mean square) in 45 oxide glasses and dense films.", "g_per_cm3": 3.11}, "thermal_conductivity": {"method": "Calculated by the harmonic theory of Allen and Feldman, in r²SCAN+rVV10 without spin, by our plane-wave PAW DFT code. That relaxed the cell's atoms again at its volume, to 0.003 eV/Å, and found its force constants by perturbation theory, at 500 eV and Γ. They were interpolated to 4×4×4 wavevectors, with the long-ranged forces of the Born charges. A mode's diffusivity sums its couplings to the others by the heat flux, and we gave that sum's delta function a Gaussian's standard deviation of 1.3 meV, which is four spacings of the lower half of the modes. The modes have Bose–Einstein statistics, and the structure is frozen at every temperature. Anharmonicity, the long free paths of sound waves, any electrons' heat and a film's interfaces are left out.", "known_error": "It usually reads low, and it failed its check on films. For about 55 bulk oxide glasses at room temperature, it gave a median 0.8 of the measured value, and 0.65 to 1.1 for eight in ten. About a quarter of those were measured as diffusivities, which we multiplied by our own heat capacities. For 19 oxide and nitride films the median was 0.8 too, but that range was 0.5 to 1.6, and it predicted the changes between one laboratory's films no better than assuming none. In–Zn and In–Ga–Zn oxides read 0.45 to 0.75, and no oxide of Hf or Zr could be checked. Other temperatures are nearly unchecked, and the cold values can be much lower still, as Si₃N₄'s was at 100 K.", "at_300_k_w_per_m_k": 0.966, "along_x_y_and_z_at_300_k_w_per_m_k": [0.953, 1.01, 0.933], "by_temperature_w_per_m_k": {"100 K": 0.486, "150 K": 0.672, "200 K": 0.801, "250 K": 0.895, "300 K": 0.966, "400 K": 1.06, "500 K": 1.12, "600 K": 1.16}}, "dielectric_response": {"method": "Perturbation theory in r²SCAN+rVV10 by our DFT code, on a shifted 2×2×2 mesh, with the ions' part from the harmonic modes at Γ. One soft mode can dominate that part in a cell.", "known_error": "These weren't themselves checked against measurements. In 356 oxide cells both constants were a median 2% above those of a method in VASP, whose static constant erred by about 25% against measured oxides. That one was 1.6 to 1.8 times too high for five of nine films with much La or Zr, and only 0.4 to 0.6 of the four highest measured constants, those of Nb₂O₅, SrTa₂O₆, LaLuO₃ and a bismuth borate.", "electronic_dielectric_constant": 3.75, "static_dielectric_constant": 12.3, "mean_born_charges_e": {"O": -2.18, "Si": 3.83, "Ti": 4.7}}, "run_times": ["r²SCAN+rVV10 relaxation, perturbation theory with a field and Allen–Feldman sums in our DFT code (99 atoms): 475 s on 16 vCPUs (AMD EPYC)."]}